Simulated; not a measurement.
{"material": "amorphous SiO₂/largely crystalline HfO₂ with an oxide layer of 75% Ga and 25% Y", "family": "dipole layers between amorphous silica and largely crystalline hafnia", "design": {"dopant": "Ga", "codopant": "Y", "share": 25}, "added_cations_1e14_per_cm2": {"Ga": 5.44, "Y": 1.81}, "method": "Learned potentials made this structure. NEP89 quenched the two films, and PET-MAD relaxed them, and then, with every mass set to 25 u, melted the middle of the stack at 5000 K, held it at 3200 K for 4.5 ps, cooled it to 1400 K in 9 ps and then to 100 K, and relaxed it. r²SCAN at 500 eV (PAW, Γ point, dipole correction) then relaxed it for up to 12 steps, towards 0.12 eV/Å. Atoms tagged 0 stayed where the potentials put them, and those tagged 2 moved as one body. The undoped stacks' and crystalline oxides' values were calculated beforehand in the DFT code, with the same PAW files. A threshold shift is the vacuum step of a blank, which is the same stack with a layer of HfO₂, less this stack's.", "check_against_measurements": "This method missed its check: for six elements, differences between mean shifts were 0.32 V off, where 0.25 was allowed and predicting no change gives 0.44. That supports a large change's direction, and not its size. The other quantities are unchecked. No measured shift was compared for Ga. Measured with Y alone, in other stacks: −0.14 V for 0.1 nm of its oxide, and −0.22 V for 0.7 nm (Zheng et al., IEEE Transactions on Electron Devices, 2022).", "limits": "There is no silicon channel, gate metal or fixed charge, and the layer was put at the interface by hand. The potentials have no explicit long-range electrostatics. PET-MAD's energies favour large dipoles more than r²SCAN's do, so it probably exaggerates differences between layers. The slab's free faces can set its gap. The melt's height is fixed by an assumed volume for each oxide, which the added thickness mostly repeats.", "note": "This is one small glass. Its step scatters from glass to glass by 0.6 to 1.2 V, depending on the layer, so only the mean of many is a prediction. A state's shares are as the DFT code divides it among the atoms, and another division would give other shares.", "zero_of_the_shifts": "The blank only adds HfO₂ to HfO₂, which should shift nothing, yet its vacuum step lies 0.26 ± 0.05 V from that of the stack with no layer, for an unknown cause. So the zero of these shifts is unsure by about that much, and those from the blank were mostly more negative than the measured ones. This layer's mean shift is negative from the blank and positive from the stack with no layer, so the calculation doesn't show which way it moves a threshold.", "threshold_shift_of_all_cells_V": {"mean": -0.03, "standard_error": 0.063, "cells": 128, "mean_from_the_stack_with_no_layer": 0.234}, "r2SCAN": {"vacuum_step_hafnia_less_silica_eV": -2.365, "slab_gap_eV": 3.19, "highest_filled_state_shares": {"O": 0.95, "Si": 0.03, "Hf": 0.0, "Ga": 0.0, "Y": 0.02}, "lowest_empty_state_shares": {"O": 0.52, "Si": 0.01, "Hf": 0.19, "Ga": 0.27, "Y": 0.0}, "threshold_shift_V": 1.075, "largest_force_left_eV_per_angstrom": 0.378, "dopants": {"Ga": {"effective_coordination_number": 4.23, "oxygen_bond_angstrom": 1.86, "share_of_its_oxygens_on_Si": 0.29, "share_of_its_oxygens_on_Hf": 0.75}, "Y": {"effective_coordination_number": 4.24, "oxygen_bond_angstrom": 2.192, "share_of_its_oxygens_on_Si": 0.7, "share_of_its_oxygens_on_Hf": 0.4}}, "Si_O_Si_bridges": 40, "oxygens_on_one_Si": 16, "O_O_bonds": 0}, "structure_from_the_learned_potentials": {"cell_angstrom": [10.5, 10.5, 29.0], "elements": "O O O Si O Si Si Si Si O O O Si O O Si O O Si O Si O O Si O Si O Si O Si O O O O O Si O O Si O Si O O O O O O Si O O O O O O O Si O Si Si Si Si O Si O O O O O Si O O O O Hf O Hf Hf O O O O O O O O O Hf Hf O O O Hf O Hf O O O O Hf O Hf O O O Hf O Hf Hf O O O O Hf Hf Hf O Hf Hf O Hf O O O Hf Hf Hf O O O Hf O Hf O O O O O O O O Hf O O O Ga Ga Ga O O O O Y O O O O O Ga Y Ga O Ga O O", "tags": "10100111100101111100001100001000111111010101001000010001111010110101010022122122122221112121112222212211211121221221111211112212122111212111122211111111111111111111", "positions_angstrom": [[3.09, 5.207, 10.313], [8.64, 5.703, 7.743], [1.978, 9.752, 9.356], [5.654, 4.928, 6.933], [6.681, 10.021, 9.042], [5.327, 0.302, 8.79], [0.41, 2.614, 10.793], [4.492, 4.818, 11.069], [1.719, 4.868, 9.454], [6.353, 4.644, 8.38], [8.553, 8.902, 7.625], [4.041, 4.491, 12.723], [1.719, 0.686, 8.724], [6.968, 1.512, 11.06], [7.853, 6.717, 12.121], [8.485, 0.999, 11.181], [4.35, 9.602, 8.283], [9.2, 0.096, 18.713], [2.967, 1.622, 6.155], [2.766, 3.223, 5.844], [8.082, 9.222, 9.122], [2.188, 3.916, 8.213], [2.855, 9.789, 12.871], [10.287, 9.04, 15.164], [8.873, 7.211, 5.596], [7.969, 4.474, 8.59], [9.904, 9.843, 5.584], [2.728, 4.519, 6.797], [9.406, 2.113, 10.474], [0.227, 0.651, 6.125], [0.451, 7.987, 6.965], [4.494, 1.259, 5.661], [5.07, 3.378, 10.64], [8.811, 10.093, 10.339], [8.077, 4.989, 10.122], [3.241, 8.768, 9.142], [1.438, 1.685, 9.952], [7.641, 7.698, 9.719], [8.563, 2.838, 6.202], [2.332, 1.746, 14.046], [8.208, 5.837, 6.172], [4.661, 0.853, 10.163], [2.876, 1.287, 7.749], [4.905, 1.721, 12.693], [8.455, 3.114, 7.816], [5.592, 3.574, 6.068], [0.852, 10.297, 14.701], [9.53, 8.482, 6.411], [0.432, 0.506, 7.74], [6.58, 5.996, 6.125], [1.726, 0.815, 5.463], [9.932, 5.974, 17.022], [4.114, 5.325, 7.059], [0.811, 6.047, 8.752], [7.326, 1.817, 5.786], [9.147, 5.065, 15.862], [5.372, 8.738, 12.739], [2.462, 0.093, 14.207], [3.842, 8.56, 12.289], [1.43, 6.865, 7.5], [5.397, 1.878, 11.179], [1.761, 5.754, 6.348], [7.312, 6.376, 10.674], [0.61, 4.135, 10.323], [8.563, 4.352, 5.516], [5.66, 5.942, 10.881], [5.712, 1.647, 7.9], [3.705, 8.392, 10.647], [5.797, 2.002, 6.329], [8.249, 5.937, 14.875], [2.737, 7.598, 8.13], [9.898, 2.016, 5.821], [8.274, 2.995, 21.724], [9.748, 9.994, 23.109], [0.652, 7.664, 14.962], [9.75, 2.994, 23.109], [1.911, 8.244, 22.005], [1.753, 8.204, 19.932], [0.544, 4.742, 23.476], [3.024, 6.494, 21.721], [1.73, 4.855, 19.948], [5.745, 6.496, 21.527], [8.603, 1.245, 23.537], [3.352, 4.744, 23.535], [8.272, 6.497, 21.725], [2.889, 5.239, 15.324], [5.381, 2.671, 19.457], [1.188, 6.101, 15.997], [0.543, 8.244, 23.479], [9.772, 8.039, 19.192], [5.744, 9.994, 21.528], [0.296, 9.813, 19.436], [9.765, 5.009, 19.553], [3.568, 4.086, 17.058], [0.497, 2.993, 21.521], [5.792, 1.244, 23.484], [3.026, 2.994, 21.72], [8.603, 8.246, 23.537], [4.498, 2.993, 23.111], [4.498, 7.902, 19.198], [7.161, 1.245, 22.013], [3.35, 1.245, 23.534], [7.098, 7.967, 16.199], [6.905, 10.165, 17.708], [7.163, 4.745, 22.011], [6.258, 2.273, 17.613], [0.603, 6.511, 19.364], [5.715, 9.966, 19.425], [0.495, 9.993, 21.522], [5.584, 6.309, 14.507], [0.495, 6.494, 21.522], [8.604, 4.747, 23.536], [8.134, 8.511, 17.9], [7.159, 8.245, 22.014], [1.913, 4.742, 22.005], [1.388, 1.39, 19.693], [5.47, 6.122, 19.257], [8.129, 1.406, 17.621], [6.825, 4.454, 19.807], [4.495, 9.994, 23.112], [7.284, 6.426, 18.25], [4.304, 10.084, 17.873], [9.718, 9.054, 16.668], [6.608, 6.091, 16.192], [1.912, 1.244, 22.005], [9.748, 6.494, 23.108], [1.948, 6.938, 17.68], [5.792, 4.743, 23.481], [9.24, 2.844, 18.509], [4.496, 6.493, 23.111], [5.747, 2.993, 21.527], [4.985, 0.946, 16.305], [4.904, 5.716, 17.226], [3.715, 2.183, 17.75], [3.35, 8.244, 23.533], [7.935, 4.354, 16.746], [0.543, 1.245, 23.476], [6.878, 1.214, 19.887], [4.314, 4.399, 19.129], [1.798, 9.912, 18.069], [0.592, 3.327, 19.271], [3.023, 9.994, 21.721], [8.272, 9.995, 21.724], [5.791, 8.244, 23.486], [3.888, 2.794, 13.689], [2.956, 8.429, 18.35], [8.25, 4.626, 18.625], [4.267, 1.054, 19.982], [8.924, 9.238, 14.237], [0.623, 2.641, 12.358], [7.054, 8.493, 19.803], [0.114, 2.2, 14.258], [4.423, 2.912, 15.47], [1.608, 3.968, 17.524], [3.53, 10.44, 15.39], [10.42, 4.343, 15.167], [6.402, 0.492, 15.059], [8.059, 0.422, 14.407], [7.09, 7.842, 13.657], [2.932, 0.806, 18.681], [8.948, 1.44, 15.734], [3.922, 5.962, 13.908], [8.818, 1.036, 12.822], [3.156, 7.228, 12.942]]}, "structure_after_r2SCAN": {"cell_angstrom": [10.5, 10.5, 29.0], "elements": "O O O Si O Si Si Si Si O O O Si O O Si O O Si O Si O O Si O Si O Si O Si O O O O O Si O O Si O Si O O O O O O Si O O O O O O O Si O Si Si Si Si O Si O O O O O Si O O O O Hf O Hf Hf O O O O O O O O O Hf Hf O O O Hf O Hf O O O O Hf O Hf O O O Hf O Hf Hf O O O O Hf Hf Hf O Hf Hf O Hf O O O Hf Hf Hf O O O Hf O Hf O O O O O O O O Hf O O O Ga Ga Ga O O O O Y O O O O O Ga Y Ga O Ga O O", "tags": "10100111100101111100001100001000111111010101001000010001111010110101010022122122122221112121112222212211211121221221111211112212122111212111122211111111111111111111", "positions_angstrom": [[3.201, 5.231, 10.208], [8.64, 5.703, 7.743], [2.024, 9.757, 9.36], [5.654, 4.928, 6.933], [6.681, 10.021, 9.042], [5.335, 0.295, 8.76], [0.526, 2.62, 10.814], [4.607, 4.787, 10.906], [1.769, 4.893, 9.447], [6.353, 4.644, 8.38], [8.553, 8.902, 7.625], [4.189, 4.454, 12.552], [1.719, 0.686, 8.724], [7.116, 1.559, 10.878], [7.945, 6.805, 12.072], [8.614, 1.005, 11.04], [4.358, 9.627, 8.2], [10.131, 0.125, 18.817], [2.967, 1.622, 6.155], [2.766, 3.223, 5.844], [8.082, 9.222, 9.122], [2.188, 3.916, 8.213], [3.086, 9.82, 12.659], [10.809, 8.944, 15.088], [8.873, 7.211, 5.596], [7.969, 4.474, 8.59], [9.904, 9.843, 5.584], [2.728, 4.519, 6.797], [9.53, 2.169, 10.417], [0.227, 0.651, 6.125], [0.451, 7.987, 6.965], [4.494, 1.259, 5.661], [5.152, 3.331, 10.506], [8.916, 10.108, 10.213], [8.119, 4.992, 10.118], [3.278, 8.782, 9.077], [1.53, 1.697, 9.954], [7.656, 7.71, 9.691], [8.563, 2.838, 6.202], [2.704, 1.735, 13.971], [8.208, 5.837, 6.172], [4.724, 0.811, 10.176], [2.876, 1.287, 7.749], [5.223, 1.741, 12.65], [8.455, 3.114, 7.816], [5.592, 3.574, 6.068], [1.291, 10.252, 14.649], [9.53, 8.482, 6.411], [0.432, 0.506, 7.74], [6.58, 5.996, 6.125], [1.726, 0.815, 5.463], [10.156, 5.982, 16.554], [4.114, 5.325, 7.059], [0.811, 6.047, 8.752], [7.326, 1.817, 5.786], [9.478, 4.913, 15.436], [5.543, 8.714, 12.596], [2.842, 0.075, 14.044], [4.025, 8.544, 12.136], [1.43, 6.865, 7.5], [5.552, 1.863, 11.082], [1.761, 5.754, 6.348], [7.383, 6.398, 10.654], [0.768, 4.167, 10.448], [8.563, 4.352, 5.516], [5.749, 5.935, 10.84], [5.712, 1.647, 7.9], [3.85, 8.361, 10.522], [5.797, 2.002, 6.329], [8.49, 5.59, 14.408], [2.737, 7.598, 8.13], [9.898, 2.016, 5.821], [8.895, 2.375, 21.356], [10.369, 9.374, 22.741], [1.217, 7.618, 14.788], [10.371, 2.374, 22.741], [2.532, 7.624, 21.638], [2.366, 7.577, 19.601], [1.165, 4.122, 23.108], [3.645, 5.874, 21.353], [2.26, 4.207, 19.567], [6.366, 5.876, 21.159], [9.224, 0.625, 23.169], [3.972, 4.124, 23.167], [8.893, 5.877, 21.357], [3.233, 4.991, 15.064], [5.982, 2.163, 19.09], [1.553, 5.916, 15.606], [1.164, 7.625, 23.111], [10.382, 7.551, 18.938], [6.364, 9.374, 21.16], [0.97, 9.314, 19.002], [10.271, 4.502, 19.1], [3.94, 3.786, 16.92], [1.118, 2.373, 21.153], [6.413, 0.624, 23.116], [3.647, 2.374, 21.352], [9.224, 7.626, 23.17], [5.118, 2.373, 22.743], [5.106, 7.526, 18.813], [7.782, 0.625, 21.645], [3.971, 0.625, 23.166], [7.535, 7.461, 15.967], [7.877, 9.446, 17.623], [7.783, 4.125, 21.643], [6.954, 1.79, 17.281], [1.127, 5.904, 19.103], [6.384, 9.399, 19.038], [1.116, 9.373, 21.154], [5.819, 6.232, 14.275], [1.116, 5.875, 21.154], [9.225, 4.127, 23.168], [8.77, 7.664, 17.597], [7.78, 7.626, 21.646], [2.534, 4.122, 21.638], [2.167, 0.808, 19.338], [6.091, 5.682, 18.984], [8.764, 0.776, 17.498], [7.421, 3.893, 19.468], [5.116, 9.374, 22.744], [7.775, 5.785, 17.857], [5.273, 9.926, 17.38], [10.378, 8.914, 16.669], [6.902, 5.627, 15.785], [2.533, 0.625, 21.637], [10.369, 5.875, 22.74], [2.43, 6.25, 17.405], [6.413, 4.124, 23.113], [9.773, 2.439, 18.035], [5.116, 5.873, 22.743], [6.368, 2.373, 21.159], [5.552, 0.797, 15.906], [5.272, 5.435, 16.998], [4.34, 1.866, 17.544], [3.971, 7.624, 23.165], [8.43, 3.98, 16.274], [1.164, 0.625, 23.108], [7.524, 0.671, 19.503], [4.934, 3.964, 18.881], [2.644, 9.304, 17.728], [1.082, 2.658, 18.912], [3.644, 9.374, 21.353], [8.893, 9.375, 21.356], [6.412, 7.624, 23.118], [4.179, 2.846, 13.577], [3.475, 7.687, 18.073], [8.746, 4.054, 18.166], [4.958, 0.462, 19.655], [9.436, 9.002, 14.2], [0.742, 2.504, 12.375], [7.582, 7.696, 19.472], [0.548, 2.123, 14.326], [4.932, 2.861, 15.3], [1.985, 3.278, 17.169], [3.967, 10.358, 15.147], [10.875, 4.316, 14.862], [6.901, -0.089, 14.805], [8.578, 0.174, 14.223], [7.238, 7.932, 13.623], [3.701, 0.268, 18.295], [9.447, 1.095, 15.566], [4.161, 5.938, 13.681], [8.988, 0.869, 12.625], [3.325, 7.244, 12.847]]}, "run_times": ["melt and quench of 2 cells with the learned potential PET-MAD, 64 runs (164 atoms): 2,656 to 9,174 s each on 4 vCPUs (AMD EPYC, Intel Xeon).", "r²SCAN relaxation, 128 runs (164 atoms): 116 to 869 s each on 16 vCPUs (AMD EPYC, Intel Xeon).", "HSE06 single point, 4 runs (164 atoms): 796 to 1,583 s each on 16 vCPUs (Intel Xeon)."]}